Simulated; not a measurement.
{"formula": "CePdGa5", "space_group": "P4/mmm", "property": "plasma frequency and Fermi velocity", "method": {"name": "r²SCAN", "program": "The DFT code and BoltzTraP2 26.3.1", "known_error": "In our tests on 28 metals, its plasma frequencies missed the measured ones by 13% in the median and were mostly too high, most of all in the magnets Fe and FeSn, at 1.7 and 2.6 times the measured."}, "notes": ["BoltzTraP2 interpolated the bands from 1224 irreducible k-points. The sums over the Fermi surface are at 300 K, without spin–orbit coupling. The plasma frequency is Drude's, unscreened. All electrons are taken to have one mean free path λ, which isn't calculated. Correlations that make electrons heavier are left out.", "These are the figures of the magnetic order that is given, and can change much with that order.", "Where Ce's 4f states lie at the Fermi level, their correlation can make the real velocity and plasma frequency far lower.", "The remaining notes are on the crystal's structure and ground state.", "r²SCAN leaves the 4f electron of trivalent Ce at the Fermi level, which can make an insulator a metal. A partly filled 4f shell has several states in r²SCAN, and a calculation can end in one that is up to 0.1 eV per atom above the lowest."], "caution": "The crystal's structure or ground state is in some doubt; see the notes after the results.", "values": {"plasma_frequency_eV": 3.9, "rms_fermi_velocity_1e5_m_per_s": 4.81, "resistivity_times_mean_free_path_1e-16_ohm_m2": 17.2, "lowest_plasma_frequency_eV": 2.28, "highest_plasma_frequency_eV": 4.5, "resistivity_times_mean_free_path_along_best_axis_1e-16_ohm_m2": 13.4, "resistivity_times_mean_free_path_along_worst_axis_1e-16_ohm_m2": 39.5}, "structure": {"cell": {"a": 4.388, "c": 6.886}, "sites": [["Ce", "1a", 0, 0, 0], ["Pd", "1b", 0, 0, 0.5], ["Ga", "1c", 0.5, 0.5, 0], ["Ga", "4i", 0, 0.5, 0.3016]], "relaxed_in": "r²SCAN", "starting_structure": "a calculated one from the Alexandria database"}, "ground_state": {"method": "r²SCAN", "program": "dft", "energy_above_hull_meV_per_atom": 55, "magnetic_order": "antiferromagnetic"}, "notes_on_the_results": {"notes": ["The plasma frequency is 4.50 eV in the ab plane and 2.28 along c, with a root mean square of 3.90. On their own k-mesh, these sums have 0.48 states per eV and atom at the Fermi level.", "The resistivity times λ is 13.4 × 10⁻¹⁶ Ω m² in the ab plane and 39.5 along c, with a harmonic mean of 17.2.", "The remaining notes are on the crystal's structure and ground state.", "Only some starts reach its moments, and DFT often gives such a metal moments that the real one lacks, so this one's may not be real."]}, "run_times": {"this_property": ["r²SCAN single point with band energies, 10 runs (14 atoms, 392 k-points, spin-polarised): from 28 s (bands at 38 k-points) to 2.4 min (bands at 320 k-points) on 16 vCPUs (Intel Xeon), summing to 15 min.", "BoltzTraP2, band interpolation and Boltzmann transport, 5 runs (14 atoms, 16 bands): from 8 s (38 irreducible k-points) to 27 s (1,224 irreducible k-points) on 4 vCPUs (AMD EPYC), summing to 68 s.", "Together these used 4.0 vCPU-hours."]}}